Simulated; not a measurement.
{"formula": "CrSn2F6", "space_group": "P-1", "property": "effective masses", "method": {"name": "r²SCAN+U+rVV10 without spin–orbit coupling or phonons, as the bare bands' conductivity masses, averaged over each edge's carriers at 300 K", "program": "The DFT code and BoltzTraP2 26.3.1"}, "notes": ["A carrier's mass is the harmonic mean over directions.", "The distance to the next band is the least at one k-point, among the states within 0.1 eV of the edge.", "The moments are held in their order, which a real crystal may have lost at 300 K. Another order, even of nearly the same energy, can halve or double a heavy mass.", "These masses can depend strongly on the U, and with the same U two codes differed by a quarter in one of our tests. Real carriers in such a crystal may hop as small polarons, which are left out.", "The remaining notes are on the crystal's structure and ground state.", "In our tests on five chlorides and bromides, the gap in r²SCAN with a U was up to 1.5 eV too narrow. We have tested no fluoride, whose gap may be several eV too narrow.", "r²SCAN+U+rVV10 can choose the wrong magnetic order, or give one to a crystal that really has none."], "caution": "Some of these results are doubtful; see the notes after them.", "values": {"electron_mass_mₑ": 1.3, "electron_masses_by_direction_mₑ": {"at 12° from [1−11]": 0.89, "at 22° from the normal to the ac plane": 1.3, "at 20° from [10−1]": 2.5}, "electron_mass_within_layers_mₑ": 1.1, "electron_density_of_states_mass_mₑ": 2.1, "effective_density_of_conduction_states_at_300_K_per_cm3": 7.5e+19, "distance_to_the_next_conduction_band_of_its_spin_eV": 0.34, "hole_mass_mₑ": 6.6, "hole_masses_by_direction_mₑ": {"at 2° from [110]": 2.6, "at 12° from the normal to the ab plane": 22, "at 16° from [1−10]": 30}, "hole_mass_within_layers_mₑ": 6.3, "hole_density_of_states_mass_mₑ": 8.2, "effective_density_of_valence_states_at_300_K_per_cm3": 5.9e+20, "distance_to_the_next_valence_band_of_its_spin_eV": 0.04}, "structure": {"cell": {"a": 4.333, "b": 5.299, "c": 6.578, "alpha": 111.66, "beta": 98.27, "gamma": 91.94}, "sites": [["Cr", "1a", 0, 0, 0], ["Sn", "2i", 0.3865, 0.3245, 0.6703], ["F", "2i", 0.2232, 0.3261, 0.2355], ["F", "2i", 0.303, 0.7743, 0.0847], ["F", "2i", 0.2857, 0.8573, 0.5387]], "relaxed_in": "r²SCAN+U+rVV10 (U = 1 eV on Cr)", "starting_structure": "a calculated one from the Alexandria database"}, "ground_state": {"method": "r²SCAN+U+rVV10", "program": "dft", "energy_above_hull_meV_per_atom": 110, "magnetic_order": "antiferromagnetic", "kind_of_order_is_decided_in_this_method": false}, "notes_on_the_results": {"notes": ["HSE06 puts a band edge in another valley, so the masses may differ from these.", "The magnetic cell is twice as large as the crystal's primitive cell. That folds the bands, so the next band can be the same one, brought from another wavevector.", "The remaining notes are on the crystal's structure and ground state.", "Started from a learned potential's guess instead, DFT relaxes the crystal into another form, with space group P-1 and 15.39 Å³ per atom, which is 16 meV per atom lower, and which the energy above the hull doesn't count."], "on_the_method": {"known_error": "We have no test on magnets or on bands as narrow as its holes', whose masses depend strongly on the functional and the U, and whose real carriers often hop as small polarons."}}, "run_times": {"this_property": ["r²SCAN+U+rVV10 single point with band energies, 6 runs (18 atoms, 160 k-points, spin-polarised): from 16 s (bands at 1 k-point) to 64 s (bands at 320 k-points) on 16 vCPUs (AMD EPYC), summing to 3.8 min.", "BoltzTraP2, band interpolation and Boltzmann transport (18 atoms, 12 bands, 629 irreducible k-points): 14 s on 4 vCPUs (AMD EPYC).", "Together these used 62 vCPU-minutes."]}}